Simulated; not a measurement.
{"formula": "LaNb2Ru2", "space_group": "I4/mmm", "property": "electric field gradients and quadrupole couplings", "method": {"name": "r²SCAN", "program": "dft", "known_error": "In our tests on 74 crystals, 83 quadrupole couplings of various elements lay typically 10% from the measured ones, and within 25% four times in five, though small ones can be far off."}, "notes": ["The gradients are for atoms at rest. Vzz is the tensor's principal value of largest size. A coupling is the size of eQVzz/h, for the isotope's tabulated quadrupole moment Q (Stone, IAEA, INDC(NDS)-0833, 2021)."], "caution": "Some of these results are doubtful; see the notes after them.", "structure": {"cell": {"a": 4.423, "c": 10.657}, "sites": [["La", "2a", 0, 0, 0], ["Nb", "4d", 0, 0.5, 0.25], ["Ru", "4e", 0, 0, 0.3746]], "relaxed_in": "r²SCAN", "starting_structure": "a calculated one from the Open Quantum Materials Database"}, "values": {"sites": {"La": {"Vzz_1e21_V_per_m2": 6.11, "asymmetry": 0.0, "isotope": "139La", "quadrupole_coupling_size_MHz": 30.4, "highest_NQR_line_MHz": 6.52}, "Nb": {"Vzz_1e21_V_per_m2": 10.5, "asymmetry": 0.0, "Vzz_axis": "along c", "isotope": "93Nb", "quadrupole_coupling_size_MHz": 81.5, "highest_NQR_line_MHz": 13.6}, "Ru": {"Vzz_1e21_V_per_m2": -9.78, "asymmetry": 0.0, "isotope": "101Ru", "quadrupole_coupling_size_MHz": 109, "highest_NQR_line_MHz": 32.6}}}, "ground_state": {"method": "r²SCAN", "program": "dft", "energy_above_hull_meV_per_atom": 59, "magnetic_order": "none"}, "notes_on_the_results": {"notes": ["By Löwdin's projections, Nb's d orbitals hold 4.20 electrons, and dxy + dx²−y² − (dxz + dyz)/2 − dz² is +0.02, with z along the axis of Vzz. These counts move charge from anions to cations, so they compare only between sites with like neighbours, and to about 0.03 electron. A positive imbalance makes Vzz more positive, but uneven p orbitals, which aren't counted, often outweigh it.", "At La and Ru, a coarser mesh of k-points may change the gradient by up to a quarter, or by 0.04 × 10²¹ V/m² where it is small."]}, "run_times": {"this_property": ["r²SCAN single point with electric field gradients, 2 runs (5 atoms): 19 s (1,944 k-points) and 31 s (4,000 k-points) on 4 vCPUs (AMD EPYC).", "r²SCAN single point (5 atoms, 864 k-points): 15 s on 4 vCPUs (AMD EPYC).", "Together these used 4.3 vCPU-minutes."]}}